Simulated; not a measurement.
{"formula": "MgTiTeO6", "space_group": "P-31c", "property": "electronic permittivity and Born charges", "method": {"name": "HSE06 perturbation theory, with the ions held, on the structure from r²SCAN", "program": "dft", "known_error": "In our tests of HSE06 on 19 crystals without moments, the electronic permittivity was typically 2% from the measured one, and at worst 35% too low."}, "notes": ["The indices and the reflectance, at normal incidence, hold well below the gap and above the vibrations, and the polarisability is by Clausius and Mossotti's relation. A single permittivity is a mean over directions, and the single index and the reflectance follow from the mean electronic permittivity. The principal indices are listed lowest first, and the birefringence is their spread.", "Tensors have x along a and y in the plane of a and b, and a Born tensor is that of the atom at its site's listed position, with a row for each direction of the field.", "The structure's stability wasn't tested in HSE06.", "The values leave out spin–orbit coupling.", "The remaining notes are on the crystal's structure and ground state.", "In a wide-gap oxide of Ti, V, Nb, Ta, Mo or W, the gap in r²SCAN is typically 0 to 15% below the measured edge of absorption, by our tests."], "caution": "The crystal's structure or ground state is in some doubt; see the notes after the results.", "values": {"electronic_permittivity": 3.94, "refractive_index": 1.98, "principal_refractive_indices": [1.762, 2.087, 2.087], "birefringence": 0.324, "reflectance_below_the_gap": 0.109, "electronic_polarisability_Å3_per_formula_unit": 11.9, "electronic_permittivity_tensor": [[4.35, 0, 0], [0, 4.35, 0], [0, 0, 3.11]], "born_charges_e": [{"site": "Mg", "mean": 2.52, "tensor": [[2.37, 0.06, 0], [-0.06, 2.37, 0], [0, 0, 2.84]]}, {"site": "Ti", "mean": 5.06, "tensor": [[6.02, 0, 0], [0, 6.02, 0], [0, 0, 3.13]]}, {"site": "Te", "mean": 4.97, "tensor": [[5.9, 0, 0], [0, 5.9, 0], [0, 0, 3.1]]}, {"site": "O", "mean": -2.09, "tensor": [[-2.96, -0.53, 0.45], [-0.42, -1.8, -0.2], [0.39, -0.33, -1.51]]}]}, "structure": {"cell": {"a": 5.071, "c": 9.041}, "sites": [["Mg", "2b", 0, 0, 0], ["Ti", "2c", "1/3", "2/3", 0.25], ["Te", "2d", "2/3", "1/3", 0.25], ["O", "12i", 0.0061, 0.3578, 0.6343]], "relaxed_in": "r²SCAN", "starting_structure": "a calculated one from the Alexandria database"}, "ground_state": {"method": "r²SCAN", "program": "dft", "energy_above_hull_meV_per_atom": 54, "magnetic_order": "none"}, "notes_on_the_results": {"notes": ["The remaining notes are on the crystal's structure and ground state.", "The crystal lies 54 meV per atom above another structure of this formula, one from our own calculations in space group P4_2nm."]}, "run_times": {"this_property": ["HSE06 single point (18 atoms, 18 k-points): 15 s on 16 vCPUs (Intel Xeon).", "HSE06 DFPT permittivity and Born charges with their ground state (18 atoms, 18 k-points, further k-points of its own for the field's response): 78 s on 16 vCPUs (Intel Xeon).", "Together these used 25 vCPU-minutes."]}}